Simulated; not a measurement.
{"formula": "K2ZrGe2O7", "space_group": "C2/c", "property": "point defect", "of": {"defect": "N on O's site", "site": ["O", "4e", 0, 0.1391, 0.25]}, "method": {"name": "r²SCAN supercell at one k-point, searched from several starting structures in PBEsol, relaxed in VASP, given its energies by single points in our DFT code, corrected for its size, and set against HSE06's band edges", "program": "VASP 6.6.1 for the supercells' structures, with our DFT code for their energies, our DFT code for the band edges and the permittivity, and pydefect 0.10.1 for the correction", "known_error": "Twenty-four acceptors' levels were 0.26 eV from measured ones on average, and mostly too deep; formation energies were 0.5 eV off for Schottky and Frenkel pairs, nearly all in halides, and a like calculation of neutral oxygen vacancies was 0.8 eV off. All those tests but the oxygen vacancies' had VASP's energies for the supercells, and not our DFT code's. The cells weren't relaxed again in our DFT code, which would usually change the energies only slightly. A capture's relaxation and emission peak are more sensitive to that."}, "notes": ["The remaining notes are on the crystal's structure and ground state.", "The gap in r²SCAN is typically 20 to 30% too narrow, by our tests."], "caution": "Some of these results are doubtful; see the notes after them.", "structure": {"cell": {"a": 9.992, "b": 5.56, "c": 12.964, "beta": 105.21}, "sites": [["K", "8f", 0.1502, 0.2088, 0.6795], ["Zr", "4c", 0.25, 0.25, 0], ["Ge", "8f", 0.0363, 0.2811, 0.3781], ["O", "4e", 0, 0.1391, 0.25], ["O", "8f", 0.1221, 0.4488, 0.8716], ["O", "8f", 0.1268, 0.3404, 0.1022], ["O", "8f", 0.1319, 0.0599, 0.4587]], "relaxed_in": "r²SCAN", "starting_structure": "a measured one from the Crystallography Open Database"}, "values": {"host_band_gap_eV": 5.94, "stable_charges": null, "transition_levels": [{"charges": "+3/0", "above_valence_band_eV": null, "below_conduction_band_eV": null}, {"charges": "0/-1", "above_valence_band_eV": 2.38, "below_conduction_band_eV": 3.56}], "formation_energy_with_fermi_level_at_valence_band_top_eV": {"+3": null, "+2": -0.16, "+1": null, "0": 2.81, "-1": 5.19}, "formation_energy_with_fermi_level_in_mid_gap_eV": 2.22, "growth_for_these_energies": {"favours_the_defect": "most", "chemical_potentials_from_elements_at_0_K_eV": {"N": -1.03, "O": -3.13}, "in_equilibrium_with": ["elemental Ge", "N₂ gas at 1000 K and 1 bar", "solid K₂GeO₃ (structure by analogy)", "solid K₄Zr₅O₁₂ from the Materials Project"]}, "unpaired_electrons": {"+3": null, "0": 1, "-1": 0}, "capture_of_a_carrier": {"charge_before": 0, "captures": "electron", "zero_phonon_line_eV": 3.56, "relaxation_energy_eV": 1.21, "mean_phonon_energy_meV": 66, "huang_rhys_factor": 18.4, "classical_barrier_to_nonradiative_capture_eV": 1.14, "emission_peak_if_radiative_eV": 2.35, "emission_width_at_300_K_eV": 0.72}}, "ground_state": {"method": "r²SCAN", "program": "our DFT code", "energy_above_hull_meV_per_atom": 0, "magnetic_order": "none"}, "notes_on_the_results": {"notes": ["Charges from +3 to −1 were calculated, in a supercell of 72 atoms whose images lie 9.7 Å apart. There, at one mean-value k-point, away from Γ, VASP relaxed 22 defect structures with PBEsol, and then, with r²SCAN, the best at each charge that the defect held. A relaxation stops, often at its first step in the second functional, once it is predicted to gain under 4 meV more in the first or 8 meV in the second, and that gain is counted. One that runs out of steps may have up to 50 meV left. The size correction (after Kumagai and Oba) uses a static permittivity of 10.4 to 13.9 by axis. Of three sites it is on the one that is lowest at a charge of −1, by 0.55 and 0.64 eV in PBEsol. Its other charges were started only there, and on another site its levels may differ. Of the four sites that O has, only three were calculated.", "Aligned by the mean electrostatic potential, HSE06's valence-band top lies 0.79 eV below r²SCAN's, and its conduction-band bottom 0.32 eV above r²SCAN's, whose gap is 4.83 eV with the supercell's settings. Unless it is said below, a deep level stays put while those edges move, so its depth changes by that edge's shift.", "The formation energies and levels are from single points in our DFT code with r²SCAN, at the same k-point, on the structures that VASP relaxed: the perfect cell's and the defect's at charges of +3, +2, +1, 0 and −1. The elements' energies are our DFT code's too, as the chemical potentials are. The structures, the spins, the orbitals that decide which states count and the relaxation that follows a capture are VASP's. So are r²SCAN's own gap and band edges above, and the energy by which the perfect crystal traps a carrier, which therefore compares only roughly with the energies here.", "At a charge of −1, it has 2 Ge at 1.77 Å, where O had 2 Ge at 1.79 Å. At a charge of 0, with one unpaired electron and 77% of the atoms' spin on one N, it has 2 Ge at 1.86 Å and 2 K at 2.75 Å, where O had 2 Ge at 1.79 Å and 2 K at 2.75 Å. At a charge of +3, it has 1 O at 1.22 Å and 1 Ge at 1.92 Å, where O had 2 Ge at 1.79 Å (of which 1 Ge is now 4.51 Å away), and lies 2.0 Å off the site, and 2 Ge atoms have moved 0.9 to 1.1 Å away from the defect's site.", "At a charge of 0 the defect can capture an electron from the conduction-band bottom, which frees 3.56 eV. The atoms then move, by 2.2 amu^½ Å in mass-weighted distance, and give 1.21 eV to phonons, so the emission peaks at 2.35 eV. Of that relaxation, 0.41 eV is the correction for the cell's size, mostly for the ions' polarisation beyond it. The motion and its forces are only those within the cell. By the forces that set off that motion, the phonons' mean energy is 66 meV, and so the Huang–Rhys factor is 18. That makes the band 0.66 eV wide at half its height in the cold, and 0.72 eV at 300 K. The two states' parabolas cross 1.1 eV up, which is the classical barrier to capture without light. Any error in HSE06's gap passes into these energies. Stiff modes rule the phonons' mean energy, so the Huang–Rhys factor is a lower bound. The electron is taken from its band's edge, though by this method it first traps itself in this crystal, by 0.70 eV, which would lower the zero-phonon line by as much. In our tests in GaN, this method's emission peaks were 0.15 to 0.9 eV too low.", "N₂ and O₂ are taken as no richer than at 1000 K and 1 bar, and all else is at 0 K. With the Fermi level near enough to the valence-band top, or less than 0.75 eV below the conduction-band bottom, its energy is below zero, so it would form until it had pushed the Fermi level back.", "No charge more positive than +3 was calculated, though it may reach one, so a level may be missing, and the formation energy too high. At a charge of +3 it has moved so far that it is really an interstitial beside a vacancy. Only the nearest neighbours are listed, so longer bonds may be left out. HSE06 often makes so wide a gap too narrow, by a few tenths of an eV or, in the widest, by over 2 eV, so levels may lie further from one edge or both than is given, and one just inside the true gap may be missed. The edges' error also passes into the formation energies of charged states, and of those with a shallow or localised carrier.", "With two or more holes, this defect may have a lower structure than the search found, since the atoms around it can then bond or move in more ways than were tried. So the values that this is likeliest to change aren't given, and the others are for the structures that were found."]}, "run_times": {"this_property": ["Our DFT code, r²SCAN single point, 7 runs: from 12 s (24 atoms, 32 k-points) to 84 s (72 atoms, 1 k-point, spin-polarised, charged cell) on 4 vCPUs, summing to 6.3 min.", "Our DFT code, HSE06 single point with band energies (24 atoms, 15 k-points, bands at 2 k-points): 73 s on 16 vCPUs (Intel Xeon).", "Our DFT code, r²SCAN single point with band energies (24 atoms, 54 k-points, bands at 4 k-points): 30 s on 4 vCPUs (Intel Xeon).", "Our DFT code, r²SCAN DFPT Γ-point phonons, permittivity and Born charges with their ground state (24 atoms, 32 k-points, further k-points of its own for the field's response): 41 s on 16 vCPUs (AMD EPYC).", "pydefect, finite-size charge corrections, 26 runs: 2 to 3 s each on 4 vCPUs, summing to 55 s.", "Its runs, timed or not, include those on the perfect crystal, and any on an element, but not those behind its hull of competing phases."]}}